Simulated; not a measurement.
{"series": "The ions of ScF₃₋ₙClₙ, in the gas", "what_changes": "the number of F ligands that Cl replaces, n", "about": "These values are gathered from the members' own records, and the series may have further members that aren't given here. A pair of members is compared in the methods that have both. The methods disagree on it if two put it in opposite orders, each by more than any stated margin, and it's otherwise too close to tell if one is within that margin. Signs are counted likewise. A percentage is null where the mean size is within the margin. Agreement between methods doesn't show that they're right.", "quantities": [{"quantity": "the vertical ionisation energy, in eV", "methods_and_checks": ["Single points in PySCF, in a triple-zeta basis with diffuse functions (quadruple zeta for CCSD(T)), on ωB97X-D3(BJ) structures, with a shared spin–orbit shift and, unless the value is vertical, zero-point energy. A member may never have been made. The check that follows covers only the members that are marked as within it. On 24 measured vertical ionisation energies of transition metals' compounds (d⁰ and d¹⁰ halides and oxides, metallocenes and two carbonyls), ωB97M-V is off by a mean of 0.22 eV (2.3%), which passes the limit of 5% that was set beforehand, as do its trends."], "members": [{"member": "ScF3", "ωB97M-V": 14.17, "PBE0-D3(BJ)": 13.61, "r²SCAN-D4": 13.09, "B2GP-PLYP-D3(BJ)": 14.16, "CCSD(T)": 14.51}, {"member": "ScFCl2", "ωB97M-V": 11.83, "PBE0-D3(BJ)": 11.41, "r²SCAN-D4": 11.19, "B2GP-PLYP-D3(BJ)": 11.71, "CCSD(T)": 11.92}, {"member": "ScCl3", "ωB97M-V": 11.67, "PBE0-D3(BJ)": 11.17, "r²SCAN-D4": 10.9, "B2GP-PLYP-D3(BJ)": 11.5, "CCSD(T)": 11.76}], "agreement": {"margin": 0.05, "all methods": {"on_each_member's_sign": {"agree": 3, "disagree": 0}, "on_each_pair's_order": {"agree": 3, "disagree": 0}}, "PBE0-D3(BJ) against ωB97M-V": {"on_each_member's_sign": {"agree": 3, "disagree": 0}, "on_each_pair's_order": {"agree": 3, "disagree": 0}, "mean_difference": -0.493, "mean_absolute_difference_as_percent_of_the_mean_size": 3.9, "mean_absolute_difference_in_changes_between_members_as_percent_of_their_mean_size": 5.6}, "r²SCAN-D4 against ωB97M-V": {"on_each_member's_sign": {"agree": 3, "disagree": 0}, "on_each_pair's_order": {"agree": 3, "disagree": 0}, "mean_difference": -0.83, "mean_absolute_difference_as_percent_of_the_mean_size": 6.6, "mean_absolute_difference_in_changes_between_members_as_percent_of_their_mean_size": 17.6}, "B2GP-PLYP-D3(BJ) against ωB97M-V": {"on_each_member's_sign": {"agree": 3, "disagree": 0}, "on_each_pair's_order": {"agree": 3, "disagree": 0}, "mean_difference": -0.1, "mean_absolute_difference_as_percent_of_the_mean_size": 0.8, "mean_absolute_difference_in_changes_between_members_as_percent_of_their_mean_size": 6.4}, "CCSD(T) against ωB97M-V": {"on_each_member's_sign": {"agree": 3, "disagree": 0}, "on_each_pair's_order": {"agree": 3, "disagree": 0}, "mean_difference": 0.173, "mean_absolute_difference_as_percent_of_the_mean_size": 1.4, "mean_absolute_difference_in_changes_between_members_as_percent_of_their_mean_size": 10.0}}}, {"quantity": "the adiabatic ionisation energy, in eV", "methods_and_checks": ["Single points in PySCF, in a triple-zeta basis with diffuse functions (quadruple zeta for CCSD(T)), on ωB97X-D3(BJ) structures, with a shared spin–orbit shift and, unless the value is vertical, zero-point energy. A member may never have been made. Each ion has the lowest form that any start reached. Other isomers weren't searched for, and may lie lower. The check that follows covers only the members that are marked as within it. On 23 measured adiabatic ionisation energies of transition metals' compounds (small oxides, carbonyls, Cp compounds and three monofluorides), ωB97M-V is off by a mean of 0.22 eV (2.9%), which passes the limit of 5% that was set beforehand, as do its trends."], "members": [{"member": "ScF3", "note": "It's within the check.", "ωB97M-V": 12.98, "PBE0-D3(BJ)": 12.82, "r²SCAN-D4": 12.58, "B2GP-PLYP-D3(BJ)": 13.22, "CCSD(T)": 13.32}, {"member": "ScFCl2", "ωB97M-V": 10.9, "PBE0-D3(BJ)": 10.72, "r²SCAN-D4": 10.64, "B2GP-PLYP-D3(BJ)": 10.94, "CCSD(T)": 11.05}, {"member": "ScCl3", "ωB97M-V": 10.93, "PBE0-D3(BJ)": 10.73, "r²SCAN-D4": 10.65, "B2GP-PLYP-D3(BJ)": 10.95, "CCSD(T)": 11.06}], "agreement": {"margin": 0.05, "all methods": {"on_each_member's_sign": {"agree": 3, "disagree": 0}, "on_each_pair's_order": {"agree": 2, "disagree": 0, "too_close_to_tell": 1}}, "PBE0-D3(BJ) against ωB97M-V": {"on_each_member's_sign": {"agree": 3, "disagree": 0}, "on_each_pair's_order": {"agree": 2, "disagree": 0, "too_close_to_tell": 1}, "mean_difference": -0.18, "mean_absolute_difference_as_percent_of_the_mean_size": 1.6, "mean_absolute_difference_in_changes_between_members_as_percent_of_their_mean_size": 1.9}, "r²SCAN-D4 against ωB97M-V": {"on_each_member's_sign": {"agree": 3, "disagree": 0}, "on_each_pair's_order": {"agree": 2, "disagree": 0, "too_close_to_tell": 1}, "mean_difference": -0.313, "mean_absolute_difference_as_percent_of_the_mean_size": 2.7, "mean_absolute_difference_in_changes_between_members_as_percent_of_their_mean_size": 6.7}, "B2GP-PLYP-D3(BJ) against ωB97M-V": {"on_each_member's_sign": {"agree": 3, "disagree": 0}, "on_each_pair's_order": {"agree": 2, "disagree": 0, "too_close_to_tell": 1}, "mean_difference": 0.1, "mean_absolute_difference_as_percent_of_the_mean_size": 0.9, "mean_absolute_difference_in_changes_between_members_as_percent_of_their_mean_size": 10.6}, "CCSD(T) against ωB97M-V": {"on_each_member's_sign": {"agree": 3, "disagree": 0}, "on_each_pair's_order": {"agree": 2, "disagree": 0, "too_close_to_tell": 1}, "mean_difference": 0.207, "mean_absolute_difference_as_percent_of_the_mean_size": 1.8, "mean_absolute_difference_in_changes_between_members_as_percent_of_their_mean_size": 10.1}}}, {"quantity": "the adiabatic electron affinity, in eV", "methods_and_checks": ["Single points in PySCF, in a triple-zeta basis with diffuse functions (quadruple zeta for CCSD(T)), on ωB97X-D3(BJ) structures, with a shared spin–orbit shift and, unless the value is vertical, zero-point energy. A member may never have been made. Each ion has the lowest form that any start reached. Other isomers weren't searched for, and may lie lower. The check that follows covers only the members that are marked as within it. On 36 measured adiabatic electron affinities of transition metals' compounds (mostly oxides and carbonyls, with only two halides), ωB97M-V is off by a mean of 0.20 eV (9.8%), which passes the limit of 12% that was set beforehand, as do its trends."], "members": [{"member": "ScF3", "ωB97M-V": 0.93, "PBE0-D3(BJ)": 1.05, "r²SCAN-D4": 1.06, "B2GP-PLYP-D3(BJ)": 1.01, "CCSD(T)": 0.99}, {"member": "ScFCl2", "ωB97M-V": 1.6, "PBE0-D3(BJ)": 1.58, "r²SCAN-D4": 1.57, "B2GP-PLYP-D3(BJ)": 1.51, "CCSD(T)": 1.46}, {"member": "ScCl3", "ωB97M-V": 1.92, "PBE0-D3(BJ)": 1.86, "r²SCAN-D4": 1.83, "B2GP-PLYP-D3(BJ)": 1.79, "CCSD(T)": 1.75}], "agreement": {"margin": 0.05, "all methods": {"on_each_member's_sign": {"agree": 3, "disagree": 0}, "on_each_pair's_order": {"agree": 3, "disagree": 0}}, "PBE0-D3(BJ) against ωB97M-V": {"on_each_member's_sign": {"agree": 3, "disagree": 0}, "on_each_pair's_order": {"agree": 3, "disagree": 0}, "mean_difference": 0.0133, "mean_absolute_difference_as_percent_of_the_mean_size": 4.5, "mean_absolute_difference_in_changes_between_members_as_percent_of_their_mean_size": 18.2}, "r²SCAN-D4 against ωB97M-V": {"on_each_member's_sign": {"agree": 3, "disagree": 0}, "on_each_pair's_order": {"agree": 3, "disagree": 0}, "mean_difference": 0.00333, "mean_absolute_difference_as_percent_of_the_mean_size": 5.6, "mean_absolute_difference_in_changes_between_members_as_percent_of_their_mean_size": 22.2}, "B2GP-PLYP-D3(BJ) against ωB97M-V": {"on_each_member's_sign": {"agree": 3, "disagree": 0}, "on_each_pair's_order": {"agree": 3, "disagree": 0}, "mean_difference": -0.0467, "mean_absolute_difference_as_percent_of_the_mean_size": 6.7, "mean_absolute_difference_in_changes_between_members_as_percent_of_their_mean_size": 21.2}, "CCSD(T) against ωB97M-V": {"on_each_member's_sign": {"agree": 3, "disagree": 0}, "on_each_pair's_order": {"agree": 3, "disagree": 0}, "mean_difference": -0.0833, "mean_absolute_difference_as_percent_of_the_mean_size": 8.3, "mean_absolute_difference_in_changes_between_members_as_percent_of_their_mean_size": 23.2}}}, {"quantity": "the peak of the total cross section for ionisation by electrons, in Å²", "methods_and_checks": ["The binary-encounter-Bethe (BEB) model, on PySCF's Hartree–Fock orbitals with its threshold moved to DFT's ionisation energy, or on G₀W₀'s levels from ωB97X-D3(BJ). Both have core potentials beyond Ne. On 1 measured peak cross section of a transition metal's compound, BEB on Hartree–Fock's levels is off by 0.30 Å² (2.0%), but that is too few to judge."], "members": [{"member": "ScF3", "BEB on Hartree–Fock's levels": 5.76, "BEB on G₀W₀'s levels": 6.89}, {"member": "ScFCl2", "BEB on Hartree–Fock's levels": 9.91, "BEB on G₀W₀'s levels": 11.2}, {"member": "ScCl3", "BEB on Hartree–Fock's levels": 12.2, "BEB on G₀W₀'s levels": 13.6}], "agreement": {"BEB on G₀W₀'s levels against BEB on Hartree–Fock's levels": {"on_each_member's_sign": {"agree": 3, "disagree": 0}, "on_each_pair's_order": {"agree": 3, "disagree": 0}, "mean_difference": 1.27, "mean_absolute_difference_as_percent_of_the_mean_size": 13.7, "mean_absolute_difference_in_changes_between_members_as_percent_of_their_mean_size": 4.2}}}, {"quantity": "the mean static electronic polarisability, in Å³", "methods_and_checks": ["ωB97M-V without its VV10 term, in PySCF, with all electrons in x2c-TZVPPall and diffuse functions. The polarisability is the electronic part alone, from the dipole in small static fields. The check that follows covers only the members that are marked as within it. On 16 measured polarisabilities (of hydrides, halides, three metallocenes and OsO4), ωB97M-V is off by a mean of 0.31 Å³ (3.6%), which passes the limit of 6% that was set beforehand, as do its trends."], "members": [{"member": "ScF3", "ωB97M-V": 4.15}, {"member": "ScFCl2", "ωB97M-V": 8.83}, {"member": "ScCl3", "ωB97M-V": 11.2}]}]}